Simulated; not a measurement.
{"formula": "AlPO4", "space_group": "P2_1", "property": "refractive index and optical absorption", "method": {"name": "r²SCAN by independent particles, moved to HSE06's gap, without excitons, local fields, phonons or spin–orbit coupling", "program": "dft", "known_error": "In our tests on 54 crystals with direct gaps over 1.2 eV, it missed the refractive index measured below the gap by 3% on average, while Abbe numbers were about a quarter too high, and absorption near the edge was often only half the measured."}, "notes": ["The onsets share the error of HSE06's gap. In our tests on 19 crystals other than halides to which it gave over 6 eV, HSE06 missed the measured gap, mostly an edge of absorption, by 0.65 eV on average, and was usually too narrow.", "The remaining notes are on the crystal's structure and ground state.", "A real form can lie above another if it is made at high pressure or temperature. DFT can also misrank two forms, as r²SCAN puts rutile above anatase, and hcp Co above bcc.", "The gap in r²SCAN is typically 20 to 30% too narrow, by our tests."], "caution": "The crystal's structure or ground state is in some doubt; see the notes after the results.", "structure": {"cell": {"a": 5.091, "b": 8.316, "c": 4.984, "beta": 119.2}, "sites": [["Al", "2a", 0.1709, 0, 0.4251], ["P", "2a", 0.1738, 0.3741, 0.247], ["O", "2a", -0.0557, 0.3855, 0.9057], ["O", "2a", 0.0805, 0.482, 0.4346], ["O", "2a", 0.1923, 0.2005, 0.3494], ["O", "2a", 0.52, 0.9296, 0.7043]], "relaxed_in": "r²SCAN", "starting_structure": "a measured one from the Crystallography Open Database"}, "values": {"refractive_index_at_long_wavelengths": 1.44, "electronic_permittivity": 2.08, "refractive_index_at_589_nm": 1.45, "birefringence_at_long_wavelengths": 0.004, "birefringence_at_589_nm": 0.004, "abbe_number": 89, "onset_of_direct_absorption_at_1_per_μm_eV": 9.06, "onset_above_band_gap_eV": 1.64, "onset_of_direct_absorption_at_10_per_μm_eV": 9.57, "direct_absorption_at_589_nm_per_μm": 0, "efficiency_of_an_ideal_solar_cell_0.5_μm_thick_by_direct_absorption_percent": 0.0}, "measured": ["Measured on AlPO4 (P3221): electronic permittivity 2.35 (along c, optical value quoted from Weber's handbook).", "Measured on AlPO4 (P3221): electronic permittivity 2.32 (in the basal plane, optical value quoted from Weber's handbook).", "Measured on AlPO4 (berlinite): refractive index 1.529 (at 589 nm, single tabulated index).", "Measured on AlPO4 (cristobalite type): refractive index 1.465 (at 589 nm).", "Measured on AlPO4 (berlinite, P3121): refractive index 1.524 (mean of ordinary and extraordinary indices, wavelength not clearly stated)."], "ground_state": {"method": "r²SCAN", "program": "dft", "energy_above_hull_meV_per_atom": 10, "magnetic_order": "none"}, "notes_on_the_results": {"notes": ["Every transition is moved up by 1.15 eV, which makes the least direct gap 7.44 eV, as in HSE06. That is also its band gap, to within 0.02 eV.", "The transition across r²SCAN's least direct gap, at Γ, is forbidden or nearly so: its Kane energy 2|p|²/m is under 0.01 eV. The first transition at that point whose mean Kane energy is 1 eV or more lies 1.88 eV higher.", "Direct absorption that is under 1 per μm, but can still matter in a thick piece, begins at the least direct gap of 7.44 eV.", "The polarisations' onsets lie close together: their spread, from where one reaches 1 per μm to where all do, is 0.05 eV.", "Up to 14 eV, the mean ε₂, smoothed, has a peak of 2.6 at 11.8 eV.", "The remaining notes are on the crystal's structure and ground state.", "The crystal's relaxation moved far from the starting structure.", "The crystal lies 10 meV per atom above another structure of this formula, a measured one (COD 9010367) in space group P3_121."]}, "run_times": {"this_property": ["HSE06 single point with band energies (12 atoms, 32 k-points, bands at 1 k-point): 9 s on 16 vCPUs (AMD EPYC).", "r²SCAN single point with independent-particle optics, 2 runs (12 atoms, 108 k-points): 14 s (1 k-point for the optics, 27 empty bands) and 2.8 min (42 empty bands) on 4 vCPUs (AMD EPYC).", "Together these used 15 vCPU-minutes."]}}